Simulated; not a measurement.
{"formula": "ScIr2Ga7", "space_group": "I4/mmm", "property": "orbital make-up of the electronic states", "method": {"name": "r²SCAN, with Löwdin's projections of the states", "program": "our DFT code", "known_error": "In our tests on 61 crystals, our DFT code and VASP agreed within 0.05 eV on a centre and 1 point on a share nine times in ten, but another choice of orbitals often changes a share by 10 to 60% of itself, and typically moves a centre by 0.1 eV, or by 0.3 for an early metal's d and 0.7 for a metal's p."}, "notes": ["Our DFT code projects the states on free atoms' orbitals, made orthogonal by Löwdin's method, and our own script averages over energy, so counts and shares are approximate.", "A shell's centre is the mean energy of the middle 80% of its filled states, over all its element's atoms, and its marks are the means around their 10% and 90% points. Its count includes its share of the bonds, so a formally empty shell has one too.", "Energies are from the Fermi level, and states are counted down to −12 eV, or −17 for Sc 3d, Ga 4s and Ga 4p. A shell may have gaps between its marks, so its centre is a mean and needn't be a level. Weight in a distant band can pull a mark far out, and the centre too.", "Densities of states are of both spins, and are converged to about 5%, except beside narrow peaks and in dips. Those at the Fermi level are averaged over about 0.1 eV, so beside a steep edge they take in its tail.", "The rest of the states lies in shells that aren't named, such as most elements' outer s, or in no orbital, as between the atoms. Most metals' empty p shells aren't projected on, so their neighbours' counts and shares take in part of that weight.", "The d shell of Sc is wide enough to take in part of the neighbours' states, so its weight in the filled states and at the Fermi level can be too high.", "These states are calculated without spin–orbit coupling, which would split Ir 5d."], "structure": {"cell": {"a": 4.153, "c": 19.749}, "sites": [["Sc", "2a", 0, 0, 0], ["Ir", "4e", 0, 0, 0.1696], ["Ga", "2b", 0, 0, 0.5], ["Ga", "4d", 0, 0.5, 0.25], ["Ga", "8g", 0, 0.5, 0.1023]], "relaxed_in": "r²SCAN", "starting_structure": "a calculated one, made by putting other elements into a structure from the Materials Project or the Crystallography Open Database and relaxing it with the learned potential PET-OMat"}, "values": {"filled_shells": {"Sc 3d": {"electrons_per_atom": 2.1, "centre_eV": -2.25, "lower_mark_eV": -6.5, "upper_mark_eV": -0.3}, "Ir 5d": {"electrons_per_atom": 8.1, "centre_eV": -3.0, "lower_mark_eV": -5.3, "upper_mark_eV": -1.1}, "Ga 4s": {"electrons_per_atom": 1.1, "centre_eV": -6.7, "lower_mark_eV": -9.8, "upper_mark_eV": -2.5}, "Ga 4p": {"electrons_per_atom": 2.0, "centre_eV": -3.86, "lower_mark_eV": -8.5, "upper_mark_eV": -0.7}}, "states_at_the_fermi_level_per_eV_per_atom": 0.44, "mean_states_per_eV_per_atom_in_ranges_from_the_fermi_level": {"−1.5 to 0 eV": 0.46, "−0.3 to 0 eV": 0.46, "0 to 0.3 eV": 0.36, "0 to 1.5 eV": 0.3}, "shares_at_the_fermi_level_percent": {"Ga 4p": 45, "Ir 5d": 26, "Sc 3d": 17, "Ga 4s": 8, "the rest": 4}, "states_at_the_fermi_level_per_eV_per_atom_of_its_element": {"Sc 3d": 0.75, "Ir 5d": 0.57, "Ga 4s": 0.05, "Ga 4p": 0.28}}, "ground_state": {"method": "r²SCAN", "program": "our DFT code", "energy_above_hull_meV_per_atom": 49, "magnetic_order": "none"}, "notes_on_the_results": {"notes": ["Within 1.5 eV of the Fermi level the density of states, per eV and atom and averaged over about 0.1 eV, is highest (0.55) at −1.00 eV. Within 1.5 eV of the Fermi level it is lowest (0.24) at +0.65 eV."]}, "run_times": {"this_property": ["Our DFT code, r²SCAN single point with density of states (10 atoms, 9×9×9 k-mesh, 16×16×16 k-mesh for the density of states): 27 s on 16 vCPUs (AMD EPYC)."]}}